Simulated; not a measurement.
{"formula": "CaGaF5", "space_group": "P2_12_12_1", "property": "band gap", "method": {"name": "HSE06, without phonons or spin–orbit coupling, but for the values that name the coupling", "program": "dft"}, "notes": ["HSE06's band edges were sought on its k-mesh, at points where the ground state's bands lie at or near their edges, and where its own levels pointed to a narrower gap. So a place that symmetry doesn't fix is usually taken from those bands, and is only rough.", "Coordinates of k are in the reciprocal axes of the conventional cell."], "caution": "The crystal's structure or ground state is in some doubt; see the notes after the results.", "structure": {"cell": {"a": 4.821, "b": 5.352, "c": 13.74}, "sites": [["Ca", "4a", 0.2532, 0.1426, 0.1665], ["Ga", "4a", 0.1883, 0.1705, 0.407], ["F", "4a", 0.0119, 0.3893, 0.069], ["F", "4a", 0.0297, 0.755, 0.2056], ["F", "4a", 0.0628, 1.0008, 0.8226], ["F", "4a", 0.1026, 0.8725, 0.0244], ["F", "4a", 0.1378, 0.5307, 0.8827]], "relaxed_in": "r²SCAN", "starting_structure": "a guess, made by putting other elements into another crystal's structure, and relaxing or resizing it with learned potentials"}, "values": {"band_gap_eV": 8.44, "gap_type": "indirect, but nearly direct", "valence_top_at": "near k = (0.1, 0.03, 0)", "conduction_bottom_at": "Γ", "least_direct_gap_eV": 8.45, "least_direct_gap_at": "Γ", "band_gap_with_spin_orbit_eV": 8.44}, "ground_state": {"method": "r²SCAN", "program": "dft", "energy_above_hull_meV_per_atom": 20, "band_gap_eV": 6.96, "magnetic_order": "none"}, "notes_on_the_results": {"notes": ["At their nearest, the two edges' k-points lie 0.13 Å⁻¹ apart.", "Spin–orbit coupling doesn't change the gap in r²SCAN on this structure, and so is taken not to change HSE06's.", "The remaining notes are on the crystal's structure and ground state.", "The crystal lies 20 meV per atom above another structure of this formula, one built by analogy in space group C2/c."], "on_the_method": {"known_error": "In our tests on 19 halides to which it gave over 6 eV, HSE06 was 2 eV narrower than the measured gap on average."}}, "run_times": {"this_property": ["HSE06 single point with band energies (28 atoms, 18 k-points, bands at 8 k-points): 38 s on 16 vCPUs (AMD EPYC).", "r²SCAN+SOC single point with band energies (28 atoms, 32 k-points, with a search for the band edges over many further k-points): 1.9 min on 16 vCPUs (AMD EPYC).", "Together these used 41 vCPU-minutes.", "Of these, the runs added for a study of the band edges with spin–orbit coupling (methods run: r²SCAN+SOC) used 31 vCPU-minutes.", "A calculation may also rest on runs that weren't added for it."]}}